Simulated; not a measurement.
{"step": "Co(CO)3(NO)* → Co(CO)3* + NO*", "covered_by": "I*, 5 in the cell, or 4.3 a nm²", "face": "CoSi(100)", "about": "Part of a network of reactions for the thermal atomic layer deposition of CoSi on itself. The slab was cut from the crystal at rev-vdW-DF2's lattice (a = 4.419 Å), and is 7.5 Å thick, with its lowest 50% of atoms held and Co and Si outermost. In rev-vdW-DF2 it had the lowest surface energy, by only 1 to 3%, of 29 endings of 6 low-index faces that aren't polar, each in its smallest cell, at chemical potentials midway between those of the film's equilibria with its two neighbouring solids. In rev-vdW-DF2's tests of this slab with Cl, CO and an adatom, a finer k-mesh than the energies' moved an energy of adsorption by up to 0.008 eV (0.5%), a wider cell (where the site was the same) by 0.005 eV (0.3%), and more held layers by 0.01 eV (0.7%), where the percentages are of those energies' mean size. The clean slab has no moment in rev-vdW-DF2, but r²SCAN+rVV10 has a magnetic state that is 20 meV an atom lower, which isn't used.", "method": "Plane-wave PAW DFT in our DFT code. rev-vdW-DF2 made the structures and vibrations, from starts that learned potentials proposed, and r²SCAN+rVV10, optB88-vdW and RPBE are single points on those structures. optB88-vdW is close kin to rev-vdW-DF2, so their agreement shows little. RPBE has no dispersion, so it binds large fragments too weakly, to the slab and to each other. A star marks what is adsorbed. Energies are electronic, with no zero-point energy unless they say so. PET-MAD ran with D3 dispersion. The slab is Co48Si48, with its lowest 48 atoms held, in a cell of 1.17 nm² by 25 Å, with a dipole correction. Its k-mesh is 2×2 shifted for structures and 3×3 for energies, which are extrapolated from a Gaussian smearing of 0.2 eV. Each energy had a search for lower electronic states. rev-vdW-DF2's also tested for a magnet, and the other methods have spin only where it found one. In a bond or a structure the slab's atoms are marked (s) and the layer's (l), and z is from the slab's highest atom under the layer alone. Atoms count as bonded within 1.22 times the sum of their covalent radii plus 0.1 Å, and hollows of different stacking aren't told apart. Wavenumbers are with the slab held still, so by the reduced mass the stretch of a bond to one of its atoms is too low, by up to about half where that atom is much the lighter. The layer is held still too, so the stretch of a heavy atom's bond to one of its light atoms can be several times too low. The layer's copies are spectators, and whatever the equation names is added to them. Every structure has that same count, which stay whole on the slab but are arranged anew, and its energy is taken against the layer alone, as its own search arranged it, which needn't be the lowest way. What is added can squeeze the spectators into the rest of a small cell, which can cost more than on a wide face at this coverage. Only a metal atom that is added, bare or in a complex, may bond to spectators, and not if one of its ligands is their like. Any other bond to one counts as another species, and so as another step. Whether such a layer would form, or last at a process's temperature, isn't tested here. Each reactant and product is at its lowest found, in a cell of its own with the whole layer. But Co(CO)3(NO)* was sought by landing the free molecule, so a lower form may lie behind a barrier. A path may pass through such a form, and the values still count from the given one.", "the_layer_alone_in_rev-vdW-DF2": {"copies_by_their_bonds": {"I to 1 Co and 1 Si": 5}}, "search": "The learned potential PET-MAD began 18 scans and 40 guesses with the bonds half made, tried tops in 80 further arrangements of the spectators, and refined the lowest. DFT tried 2 of its lowest paths, and a lower one may exist. Moves between sites, of the spectators too, are taken to be faster than the step.", "known_errors": ["Against 15 barriers of small molecules on Ru, Rh, Ir and NiAl, derived from measurements (three are those of functionals that match molecular beams, one of them RPBE), the mean absolute error was 0.41 eV (46% of the mean size) in rev-vdW-DF2, 0.50 (55%) in r²SCAN+rVV10, 0.35 (39%) in optB88-vdW and 0.16 (18%) in RPBE. On average rev-vdW-DF2 put the 7 from the gas 0.56 eV (77%) too low, the 5 splittings on the surface 0.29 eV (31%) too low and the 3 recombinations 0.28 eV (22%) too high. In rev-vdW-DF2, 29 differences between them of over 0.2 eV (0.87 on average) were 58% off, and 86% had the right sign. So rev-vdW-DF2 missed our pass mark (0.2 eV and 25%, with differences under 50% off and 85% right in sign). RPBE met it. Trends between faces are barely tested. No measured case had a halogen, a precursor or a large ligand, or was on Mo or a silicide.", "In all 26 whole reactions that were checked against tabulated enthalpies (of metal halides, carbonyls and RuO₄), all four methods put the way from the gaseous precursor to the film too far uphill, by a mean 1.6 to 1.9 eV a molecule (47% to 57% of the mean size). Their spread doesn't show this error, and how it's shared among the steps is unknown.", "That check is of clean faces. Among spectators only two values were checked, water's binding among O on Ru and CO's barrier to burning among O on Rh (with 0.44 of a layer, against the measured 0.5), and the mean absolute error was 0.18 eV (20% of the mean size) in rev-vdW-DF2, 0.33 (37%) in r²SCAN+rVV10, 0.18 (21%) in optB88-vdW and 0.27 (30%) in RPBE. These are too few for a pass.", "A lower arrangement may exist. A fragment that is no step's reactant has seldom had such a start.", "Of 161 random states and tops on covered faces, a search twice as long from another seed found one lower by over 0.1 eV for 29 (18%), by 1.12 eV at most, and only a higher one for 25. It found one for 1 of the 2 that had none.", "In 14 random cases with no spin in the narrower cells, VASP's r²SCAN+rVV10 gave the saddles' heights over their two ends within 0.008 eV of this program's on average (1.0% of their mean size), and 0.04 eV at worst."], "outcome": "The top is a saddle that was converged on DFT's forces, with a negative curvature along its mode. DFT relaxations from its two sides gave the structures before and after it. Those could stop at 0.05 eV/Å, so either may be a shelf and no true minimum.", "top_above_the_reactants_eV": {"covered": {"rev-vdW-DF2": 0.54, "r²SCAN+rVV10": 0.77, "optB88-vdW": 0.57, "RPBE": -0.04, "range": "0.81 eV, 169% of their mean size (0.23 eV without RPBE)"}}, "top_above_the_free_molecule_eV": {"covered": {"rev-vdW-DF2": -1.19, "r²SCAN+rVV10": -1.52, "optB88-vdW": -1.26, "RPBE": 0.78, "range": "2.30 eV, 194% of their mean size (0.33 eV without RPBE)", "signs": "differ, but only by RPBE's"}}, "rates": {"about": "By transition-state theory, at kT/h over the highest in free energy of the top and the two sides, with no tunnelling, diffusion or count of equivalent paths. Where two fragments meet, a constant is per site, and is to be multiplied by both coverages. The adsorbate's atoms vibrate harmonically on a rigid slab, with imaginary modes and those under 50 cm⁻¹ raised to that, which understates the entropy of what is loosely bound. They leave out the layer's own vibrations and the entropy of its arrangements. The products apart have no energy here, so no rise to them is counted.", "°C": [200, 300, 400], "forward": {"rev-vdW-DF2_zero_point_change_to_the_top_eV": 0.0, "rev-vdW-DF2_prefactor_over_the_top_at_300_°C_per_s": "2.8e+13", "log10_rate_constant_per_s": {"rev-vdW-DF2": [7.6, 8.7, 9.4], "r²SCAN+rVV10": [5.2, 6.7, 7.7], "optB88-vdW": [7.3, 8.4, 9.2], "RPBE": [13.0, 13.1, 13.1], "range": [7.8, 6.4, 5.4], "range_without_RPBE": [2.4, 2.0, 1.7]}}, "from_the_gas": {"about": "Of an ideal gas that is trapped at every collision, and then either leaves or takes this step, on 15 sites a nm². It assumes a free way to where the path begins, which may be a ready hole in the layer, so the real chance may be orders of magnitude lower.", "collisions_per_site_and_s_at_10_Pa": [6100.0, 5600.0, 5100.0], "log10_chance_per_collision_if_the_way_in_is_free": {"rev-vdW-DF2": [0.0, 0.0, 0.0], "r²SCAN+rVV10": [0.0, 0.0, 0.0], "optB88-vdW": [0.0, 0.0, 0.0], "RPBE": [-16.0, -14.3, -13.0], "range": [16.0, 14.3, 13.0], "range_without_RPBE": [0.0, 0.0, 0.0]}}}, "in_rev-vdW-DF2": {"apart": {"Co(CO)3(NO)*": "Co to 2 Co and 1 Si; C to 1 Co; N to 1 Co and 1 Si; O to 1 Co and 1 Si"}, "along_the_path": {"before": {"eV_against_the_top_on_the_structures_mesh": -0.48, "parting_Co1–N8_Å": 1.88, "bonded": "Co to 1 Co and 1 Si; N to 1 Co"}, "top": {"eV_against_the_top_on_the_structures_mesh": 0.0, "parting_Co1–N8_Å": 2.5, "bonded": "Co to 1 Co and 2 Si; N to 1 Co"}, "after": {"eV_against_the_top_on_the_structures_mesh": -0.23, "parting_Co1–N8_Å": 3.14, "bonded": "Co to 1 Co and 2 Si; N to 1 Co"}}, "at_the_top": {"bonds_to_the_slab_Å": {"Co1–Si(s)": [2.32, 2.8], "Co1–Co(s)": [2.61], "N8–Co(s)": [1.67]}, "own_bonds_Å": {"Co1–C2": 1.79, "C2–O3": 1.15, "Co1–C4": 1.82, "C4–O5": 1.15, "Co1–C6": 1.76, "C6–O7": 1.15, "N8–O9": 1.17}, "bader_charge_e": -0.43, "bader_charges_e": {"Co1": 0.39, "C2": 0.97, "O3": -1.11, "C4": 0.94, "O5": -1.11, "C6": 0.94, "O7": -1.13, "N8": 0.05, "O9": -0.38}, "work_function_eV": {"the_layer_alone": 5.22, "with_it": 5.17}, "wavenumbers_cm-1": "94i 56 76 86 90 103 111 124 136 145 171 315 329 364 373 399 444 460 466 488 504 516 543 1733 1980 1997 2025", "to_the_nearest_spectators_Å": ["O7–I(l) 3.15", "C6–I(l) 3.34", "O9–I(l) 3.41"], "structure_Å": "Co1 0.00 0.00 1.91; C2 1.41 0.42 2.93; O3 2.29 0.63 3.65; C4 -1.46 0.42 2.91; O5 -2.30 0.57 3.68; C6 0.09 -1.68 2.42; O7 0.29 -2.62 3.05; N8 0.35 2.46 1.66; O9 0.28 3.14 2.60; Si(s) -1.38 0.19 -0.51; Si(s) 1.30 -0.42 0.04; Co(s) 0.23 1.87 0.10; I(l) 0.24 -5.66 2.24; I(l) -3.08 -2.70 2.27; I(l) 3.61 3.82 2.30"}}, "notes": ["The clean face's top is no saddle.", "Where a top lies below the reactants or the products, the barrier is only the rise to the higher of those.", "In RPBE the reactant lies above the free molecule at this structure, so barriers and rates from that state mean little there."], "doubts": ["The barrier to getting through the layer from the gas has no estimate here, and may be what limits this step.", "Some of these results are doubtful; see the notes after them."], "notes_on_the_results": {"doubts": ["Co(CO)3(NO)*, with the layer, moves an atom of the slab by about 0.76 Å, so it doesn't simply lie on the face as that was cut.", "In rev-vdW-DF2 2 of 8 starts of Co(CO)3(NO)* didn't stay as they were. The lowest of those became Co(CO)2(NO)* + CO*, 0.09 eV above the given state, which may be short-lived.", "Co(CO)3(NO)* on the clean face has a pose 0.45 eV lower in rev-vdW-DF2 that counts as broken, though its Co–C distance is only 2.57 Å, so its energy depends on where a bond is taken to end.", "In rev-vdW-DF2 4 of 5 starts of Co(CO)3(NO)* on the clean face didn't stay as they were. The lowest of those became CoN(CO)2* + CO* + O*, 3.19 eV below the given state, which may be short-lived.", "On PET-MAD 12 of 112 starts of Co(CO)3(NO)* on the clean face broke up, so it may split as it lands. Its state is only the lowest that stayed whole."]}, "run_times": ["a search for a fragment's layers with the learned potential PET-MAD (108 atoms): 1,968 s on 16 vCPUs (AMD EPYC).", "anneals by molecular dynamics, and relaxations with a learned potential, and not DFT (101 atoms): 104 s on one shared H100.", "relaxations with a learned potential, and not DFT (101 atoms): 1 s on one shared H100.", "rev-vdW-DF2 relaxation of a slab in our DFT code, 5 runs (101 atoms): 81 to 156 s each on 16 vCPUs (AMD EPYC, Intel Xeon).", "rev-vdW-DF2 single point on a slab in our DFT code, with a search for lower electronic states, 4 runs (101 to 110 atoms): 43 to 2,189 s each on 16 vCPUs (AMD EPYC, Intel Xeon).", "a search for a fragment's poses with the learned potential PET-MAD (105 atoms): 2,188 s on 16 vCPUs (AMD EPYC).", "a search for a step's saddles with the learned potential PET-MAD, 2 runs (105 to 110 atoms): 3,953 to 4,197 s each on 16 vCPUs (AMD EPYC).", "a search for a fragment's poses among spectators with the learned potential PET-MAD (110 atoms): 1,193 s on 16 vCPUs (Intel Xeon).", "rev-vdW-DF2 search for a saddle and its ends in our DFT code, with the learned potential PET-MAD choosing the steps (110 atoms): 796 s on 16 vCPUs (AMD EPYC).", "r²SCAN+rVV10 single point on a slab in our DFT code, with a search for lower electronic states, 2 runs (101 to 110 atoms): 154 to 163 s each on 16 vCPUs (AMD EPYC).", "optB88-vdW single point on a slab in our DFT code, with a search for lower electronic states, 2 runs (101 to 110 atoms): 73 to 87 s each on 16 vCPUs (AMD EPYC).", "RPBE single point on a slab in our DFT code, with a search for lower electronic states, 2 runs (101 to 110 atoms): 83 to 124 s each on 16 vCPUs (AMD EPYC, Intel Xeon).", "rev-vdW-DF2 force constants of an adsorbate by finite differences in our DFT code, 2 runs (110 atoms): 566 to 799 s each on 16 vCPUs (AMD EPYC, Intel Xeon)."]}